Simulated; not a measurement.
{"formula": "BeO", "space_group": "P6_3mc", "property": "the electronic and static permittivities, Born charges and optical vibrations at Γ", "method": {"name": "the dielectric response, starting from the crystal as relaxed in revPBE", "program": "our DFT code", "run_in": "revPBE", "as_run": ["Our DFT code calculated the response to a field and the vibrations at Γ by perturbation theory in revPBE, for the relaxed crystal."], "by_quantity": ["birefringence: revPBE, of the electrons alone, at long wavelengths; in size", "refractive index: revPBE, of the electrons alone, at long wavelengths"], "in_general": "Perturbation theory gives the electronic permittivity and, except in most magnets, the Born charges. Where it can't take the ground state's functional, another stands in. Harmonic vibrations give the ions' part. Against measurements, r²SCAN's electronic permittivity was typically 5% off (HSE06's 2%), at worst 31% high or 66% low, and the top frequency 3%. Across 120 crystals, r²SCAN's static permittivity was typically 4% off below 20, and 21% above. Our DFT code gives the electrons' response and force constants. A repeat uses VASP. Our own scripts take slopes where runs give only forces or Berry phases, impose symmetry and sum rules, find the modes, and apply Gonze and Lee's formulas."}, "notes": ["Our DFT code calculated the response to a field and the vibrations at Γ by perturbation theory in revPBE, for the relaxed crystal."], "values": {"electronic_permittivity": 3.1, "static_permittivity": 7.5, "refractive_index": 1.76, "birefringence": 0.018, "lowest_optical_vibration_at_Γ_in_cm⁻¹": 326, "highest_vibration_at_Γ_without_the_longitudinal_shift_in_cm⁻¹": 847, "highest_vibration_at_Γ_with_the_longitudinal_shift_in_cm⁻¹": 1053}, "structure": {"cell": {"a": 2.729, "c": 4.431}, "sites": [["Be", "2b", "1/3", "2/3", 0], ["O", "2b", "1/3", "2/3", 0.3779]], "relaxed_in": "revPBE", "starting_structure": "a measured one from the Crystallography Open Database"}, "notes_on_the_results": {"notes": ["Electronic permittivity ε∞, with the ions held: 3.08 in the plane of a and b and 3.14 along c, with a mean of 3.10. Well below the gap and above the vibrations, the mean gives a refractive index of 1.760, and the birefringence is 0.018, with the higher index for a field along c.", "Born charges in e, as means over directions: Be +1.83, O −1.83. For a shift and a field along c they are +1.87 and −1.87.", "Static permittivity, with the ions free and the cell held: 7.22 in the plane of a and b and 8.16 along c, with a mean of 7.53. Of the 4.43 that the ions add to the mean, 2.76 comes from the vibration at 688 cm⁻¹ (kinetic energy 64% Be and 36% O) and 1.67 from that at 645 cm⁻¹ (64% Be and 36% O). The polar vibrations' mean frequency, weighted by what each adds and taken over inverse squares, is 671 cm⁻¹.", "Optical vibrations at Γ, without the longitudinal shift, in cm⁻¹: 326 (×2), 645*, 647 (×2), 684, 688* (×2), 847. Those marked * are infrared-active. The lowest one's kinetic energy is 68% O and 32% Be, and the highest one's 93% Be. With the field that a long polar wave brings, the highest frequency in any direction is 1053 cm⁻¹, and that vibration's kinetic energy is 64% Be and 36% O."]}, "run_times": {"this_calculation": ["Our DFT code, revPBE DFPT Γ-point phonons, permittivity and Born charges with their ground state (4 atoms, 405 k-points, 600-point k-mesh for the field's response in a reduced basis): 9 s on 4 vCPUs (Intel Xeon)."]}}